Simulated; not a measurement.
{"formula": "Rh2InGa", "space_group": "P4/mmm", "property": "orbital make-up of the electronic states", "method": {"name": "r²SCAN, with Löwdin's projections of the states", "program": "our DFT code", "known_error": "In our tests on 61 crystals, our DFT code and VASP agreed within 0.05 eV on a centre and 1 point on a share nine times in ten, but another choice of orbitals often changes a share by 10 to 60% of itself, and typically moves a centre by 0.1 eV, or by 0.3 for an early metal's d and 0.7 for a metal's p."}, "notes": ["Our DFT code projects the states on free atoms' orbitals, made orthogonal by Löwdin's method, and our own script averages over energy, so counts and shares are approximate.", "A shell's centre is the mean energy of the middle 80% of its filled states, over all its element's atoms, and its marks are the means around their 10% and 90% points. Its count includes its share of the bonds, so a formally empty shell has one too.", "Energies are from the Fermi level, and states are counted down to −12 eV, or −17 for In 5s, In 5p, Ga 4s and Ga 4p. A shell may have gaps between its marks, so its centre is a mean and needn't be a level. Weight in a distant band can pull a mark far out, and the centre too.", "Densities of states are of both spins, and are converged to about 5%, except beside narrow peaks and in dips. Those at the Fermi level are averaged over about 0.1 eV, so beside a steep edge they take in its tail.", "The rest of the states lies in shells that aren't named, such as most elements' outer s, or in no orbital, as between the atoms. Most metals' empty p shells aren't projected on, so their neighbours' counts and shares take in part of that weight.", "These states are calculated without spin–orbit coupling, which would split In 5p."], "values": {"filled_shells": {"Rh 4d": {"electrons_per_atom": 8.5, "centre_eV": -2.62, "lower_mark_eV": -4.9, "upper_mark_eV": -1.1}, "In 5s": {"electrons_per_atom": 0.9, "centre_eV": -7.09, "lower_mark_eV": -9.5, "upper_mark_eV": -4.1}, "In 5p": {"electrons_per_atom": 2.0, "centre_eV": -4.3, "lower_mark_eV": -8.2, "upper_mark_eV": -1.3}, "Ga 4s": {"electrons_per_atom": 1.0, "centre_eV": -7.79, "lower_mark_eV": -9.8, "upper_mark_eV": -4.9}, "Ga 4p": {"electrons_per_atom": 2.0, "centre_eV": -4.38, "lower_mark_eV": -8.2, "upper_mark_eV": -1.5}}, "states_at_the_fermi_level_per_eV_per_atom": 0.3, "mean_states_per_eV_per_atom_in_ranges_from_the_fermi_level": {"−1.5 to 0 eV": 0.66, "−0.3 to 0 eV": 0.35, "0 to 0.3 eV": 0.28, "0 to 1.5 eV": 0.39}, "shares_at_the_fermi_level_percent": {"Rh 4d": 66, "In 5p": 14, "Ga 4p": 10, "Ga 4s": 2, "In 5s": 2, "the rest": 7}, "states_at_the_fermi_level_per_eV_per_atom_of_its_element": {"Rh 4d": 0.4, "In 5s": 0.019, "In 5p": 0.17, "Ga 4s": 0.026, "Ga 4p": 0.12}}, "structure": {"cell": {"a": 3.007, "c": 6.634}, "sites": [["Rh", "2g", 0, 0, 0.2764], ["In", "1c", 0.5, 0.5, 0], ["Ga", "1d", 0.5, 0.5, 0.5]], "relaxed_in": "r²SCAN", "starting_structure": "a calculated one from the Alexandria database"}, "ground_state": {"method": "r²SCAN", "program": "our DFT code", "energy_above_hull_meV_per_atom": 9, "magnetic_order": "none"}, "notes_on_the_results": {"notes": ["Within 1.5 eV of the Fermi level the density of states, per eV and atom and averaged over about 0.1 eV, is highest (1.55) at the lower end of that range. Within 1.5 eV of the Fermi level it is lowest (0.27) at the upper end of that range."]}, "run_times": {"this_property": ["Our DFT code, r²SCAN single point with density of states (4 atoms, 864 k-points, 4,840-point k-mesh for the density of states): 21 s on 4 vCPUs (AMD EPYC)."]}}